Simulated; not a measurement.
{"material": "amorphous SiO₂/largely crystalline HfO₂ with an oxide layer of 75% Y and 25% Mo", "family": "dipole layers between amorphous silica and largely crystalline hafnia", "design": {"dopant": "Y", "codopant": "Mo", "share": 25}, "added_cations_1e14_per_cm2": {"Mo": 1.81, "Y": 5.44}, "method": "Learned potentials made this structure. NEP89 quenched the two films, and PET-MAD relaxed them, and then, with every mass set to 25 u, melted the middle of the stack at 5000 K, held it at 3200 K for 4.5 ps, cooled it to 1400 K in 9 ps and then to 100 K, and relaxed it. r²SCAN at 500 eV (PAW, Γ point, dipole correction) then relaxed it for up to 12 steps, towards 0.12 eV/Å. Atoms tagged 0 stayed where the potentials put them, and those tagged 2 moved as one body. The undoped stacks' and crystalline oxides' values were calculated beforehand in the DFT code, with the same PAW files. A threshold shift is the vacuum step of a blank, which is the same stack with a layer of HfO₂, less this stack's.", "check_against_measurements": "This method missed its check: for six elements, differences between mean shifts were 0.32 V off, where 0.25 was allowed and predicting no change gives 0.44. That supports a large change's direction, and not its size. The other quantities are unchecked. No measured shift was compared for Mo. Measured with Y alone, in other stacks: −0.14 V for 0.1 nm of its oxide, and −0.22 V for 0.7 nm (Zheng et al., IEEE Transactions on Electron Devices, 2022).", "limits": "There is no silicon channel, gate metal or fixed charge, and the layer was put at the interface by hand. The potentials have no explicit long-range electrostatics. PET-MAD's energies favour large dipoles more than r²SCAN's do, so it probably exaggerates differences between layers. The slab's free faces can set its gap. The melt's height is fixed by an assumed volume for each oxide, which the added thickness mostly repeats.", "note": "This is one small glass. Its step scatters from glass to glass by 0.6 to 1.2 V, depending on the layer, so only the mean of many is a prediction. A state's shares are as the DFT code divides it among the atoms, and another division would give other shares.", "zero_of_the_shifts": "The blank only adds HfO₂ to HfO₂, which should shift nothing, yet its vacuum step lies 0.26 ± 0.05 V from that of the stack with no layer, for an unknown cause. So the zero of these shifts is unsure by about that much, and those from the blank were mostly more negative than the measured ones.", "threshold_shift_of_all_cells_V": {"mean": -0.419, "standard_error": 0.08, "cells": 128, "mean_from_the_stack_with_no_layer": -0.154}, "r2SCAN": {"vacuum_step_hafnia_less_silica_eV": -1.413, "slab_gap_eV": 2.894, "highest_filled_state_shares": {"Si": 0.0, "O": 0.95, "Hf": 0.04, "Y": 0.0, "Mo": 0.0}, "lowest_empty_state_shares": {"Si": 0.01, "O": 0.39, "Hf": 0.01, "Y": 0.02, "Mo": 0.57}, "threshold_shift_V": -0.669, "largest_force_left_eV_per_angstrom": 0.072, "dopants": {"Mo": {"effective_coordination_number": 3.85, "oxygen_bond_angstrom": 1.775, "share_of_its_oxygens_on_Si": 0.25, "share_of_its_oxygens_on_Hf": 0.12}, "Y": {"effective_coordination_number": 5.47, "oxygen_bond_angstrom": 2.267, "share_of_its_oxygens_on_Si": 0.28, "share_of_its_oxygens_on_Hf": 0.69}}, "Si_O_Si_bridges": 43, "oxygens_on_one_Si": 10, "O_O_bonds": 0}, "structure_from_the_learned_potentials": {"cell_angstrom": [10.5, 10.5, 30.0], "elements": "Si Si Si O O Si O Si O O O O O Si O Si O Si O O O Si O O Si O O O O O Si Si Si O Si Si O Si O O O O Si O Si O O O O O Si Si O O O Si Si O O O Si O O Si O O O O O O O O Hf O O O Hf O O O O O O O O O O O Hf Hf O O O O Hf O Hf Hf Hf Hf Hf O O O O Hf O Hf O Hf Hf O O O O Hf O O Hf O Hf Hf Hf O O Hf Hf O Hf Hf O O O O Hf O O O O O O O O O Y Y O Y O O O Y O Mo O O O Y O O O O Mo O O Y O", "tags": "10000010011110101010001000001111110011000001101000111111111011110110100012221221221222211111122111212121121212221121112221122111221221211122122111111111111111111111111", "positions_angstrom": [[2.308, 5.55, 11.024], [4.351, 6.326, 8.987], [2.448, 8.462, 8.139], [2.838, 4.144, 6.298], [7.627, 9.33, 5.441], [5.653, 1.527, 7.888], [4.904, 0.962, 9.174], [7.677, 0.293, 6.135], [6.146, 0.677, 6.568], [1.658, 2.512, 16.303], [7.792, 9.462, 11.472], [3.687, 6.292, 10.504], [0.667, 0.12, 15.06], [7.079, 5.138, 6.241], [9.597, 9.732, 13.209], [1.261, 4.443, 6.548], [2.437, 4.039, 10.44], [0.442, 7.311, 6.489], [3.229, 0.196, 10.888], [1.574, 8.473, 6.755], [0.241, 3.421, 5.747], [9.214, 2.897, 6.063], [9.836, 4.079, 16.906], [8.537, 1.519, 5.404], [8.112, 7.9, 6.071], [5.745, 7.101, 8.829], [7.882, 7.853, 7.692], [10.353, 6.924, 7.94], [0.092, 3.017, 10.261], [0.735, 0.669, 11.164], [0.301, 7.346, 9.504], [8.36, 0.043, 12.581], [8.366, 7.933, 11.236], [0.966, 6.123, 10.308], [7.291, 6.694, 8.681], [4.309, 4.074, 6.977], [2.469, 1.682, 12.942], [6.664, 1.304, 14.907], [3.362, 9.729, 8.486], [4.557, 2.524, 7.289], [8.149, 4.062, 5.679], [8.451, 0.153, 7.553], [8.473, 1.536, 8.421], [9.805, 8.084, 10.544], [3.334, 0.626, 9.35], [7.405, 5.312, 7.832], [1.417, 8.488, 9.363], [3.285, 7.091, 8.053], [7.002, 2.208, 8.491], [9.685, 7.836, 5.636], [2.11, 0.468, 11.997], [10.015, 1.647, 10.899], [7.753, 6.805, 10.213], [2.036, 5.624, 12.632], [2.91, 7.836, 15.732], [1.338, 7.477, 15.647], [0.547, 9.522, 13.853], [9.047, 1.02, 9.794], [0.545, 7.998, 14.348], [4.376, 4.826, 8.411], [1.676, 4.867, 14.046], [7.911, 5.573, 15.248], [2.89, 2.803, 18.776], [1.451, 3.306, 9.379], [0.984, 4.418, 8.168], [2.257, 1.876, 8.98], [1.816, 9.631, 12.871], [9.368, 2.627, 7.661], [0.634, 8.296, 16.902], [7.318, 6.586, 5.506], [1.026, 5.926, 5.91], [5.529, 4.662, 6.051], [1.453, 9.832, 20.481], [3.868, 6.353, 22.773], [6.355, 1.106, 24.532], [3.868, 9.852, 22.775], [6.723, 2.814, 20.5], [6.397, 6.353, 22.576], [1.15, 6.349, 22.596], [5.293, 4.473, 20.833], [6.354, 4.604, 24.53], [3.555, 1.099, 24.593], [5.269, 1.148, 20.969], [8.795, 8.101, 24.596], [1.109, 4.599, 24.553], [6.355, 8.109, 24.526], [9.124, 2.846, 22.781], [10.112, 1.038, 17.248], [6.749, 9.8, 20.419], [1.184, 10.302, 17.089], [5.298, 8.17, 20.907], [2.879, 5.318, 17.62], [5.186, 6.307, 19.048], [6.397, 9.86, 22.572], [2.406, 6.35, 24.176], [7.846, 4.571, 20.8], [1.376, 6.35, 20.544], [9.318, 4.554, 19.384], [10.242, 1.098, 23.076], [9.294, 1.03, 19.16], [7.648, 9.851, 24.16], [0.037, 8.08, 20.908], [1.151, 9.851, 22.595], [5.454, 2.671, 18.892], [5.389, 2.176, 14.583], [2.406, 2.848, 24.176], [0.345, 3.066, 19.028], [10.239, 4.598, 23.078], [7.764, 7.972, 20.45], [7.647, 6.35, 24.163], [2.406, 9.85, 24.176], [9.124, 9.849, 22.779], [0.254, 6.041, 18.899], [2.609, 4.748, 20.364], [6.399, 2.849, 22.573], [1.616, 2.908, 20.555], [3.262, 0.1, 16.057], [8.175, 2.884, 18.83], [7.647, 2.847, 24.162], [3.555, 8.1, 24.592], [4.986, 4.602, 23.057], [4.315, 4.452, 18.865], [6.641, 6.289, 20.432], [1.152, 2.844, 22.594], [3.87, 2.851, 22.777], [1.294, 4.036, 17.449], [4.094, 1.137, 19.319], [0.56, 3.742, 13.989], [4.985, 8.104, 23.054], [4.987, 1.102, 23.056], [2.485, 8.017, 20.248], [1.111, 8.101, 24.553], [8.793, 4.597, 24.594], [8.021, 5.949, 18.642], [10.24, 8.1, 23.078], [7.811, 1.094, 20.682], [2.685, 10.175, 18.615], [0.054, 1.101, 20.845], [1.111, 1.102, 24.553], [8.797, 1.097, 24.595], [0.075, 4.592, 21.031], [9.125, 6.35, 22.784], [3.554, 4.602, 24.591], [5.356, 10.059, 18.941], [3.282, 2.172, 14.769], [7.482, 4.079, 16.85], [8.149, 9.912, 18.842], [4.204, 5.929, 15.801], [4.789, 9.104, 14.079], [3.138, 4.372, 14.606], [8.195, 7.195, 12.686], [9.337, 7.985, 18.921], [9.01, 1.522, 12.197], [4.674, 9.45, 15.713], [0.209, 9.849, 18.933], [7.297, 4.424, 12.778], [5.141, 8.048, 16.752], [4.208, 8.22, 18.944], [5.382, 4.575, 17.033], [6.096, 0.11, 15.961], [7.834, 2.223, 15.585], [1.269, 5.843, 15.404], [7.24, 5.874, 13.634], [7.252, 0.414, 13.676], [2.619, 1.094, 20.751], [10.103, 2.296, 15.32], [5.553, 6.256, 13.974]]}, "structure_after_r2SCAN": {"cell_angstrom": [10.5, 10.5, 30.0], "elements": "Si Si Si O O Si O Si O O O O O Si O Si O Si O O O Si O O Si O O O O O Si Si Si O Si Si O Si O O O O Si O Si O O O O O Si Si O O O Si Si O O O Si O O Si O O O O O O O O Hf O O O Hf O O O O O O O O O O O Hf Hf O O O O Hf O Hf Hf Hf Hf Hf O O O O Hf O Hf O Hf Hf O O O O Hf O O Hf O Hf Hf Hf O O Hf Hf O Hf Hf O O O O Hf O O O O O O O O O Y Y O Y O O O Y O Mo O O O Y O O O O Mo O O Y O", "tags": "10000010011110101010001000001111110011000001101000111111111011110110100012221221221222211111122111212121121212221121112221122111221221211122122111111111111111111111111", "positions_angstrom": [[2.384, 5.472, 11.02], [4.351, 6.326, 8.987], [2.448, 8.462, 8.139], [2.838, 4.144, 6.298], [7.627, 9.33, 5.441], [5.653, 1.527, 7.888], [4.929, 0.95, 9.178], [7.677, 0.293, 6.135], [6.146, 0.677, 6.568], [2.268, 2.015, 16.233], [7.939, 9.268, 11.59], [3.727, 6.266, 10.51], [1.061, -0.291, 15.054], [7.079, 5.138, 6.241], [9.719, 9.473, 13.426], [1.261, 4.443, 6.548], [2.502, 3.98, 10.395], [0.442, 7.311, 6.489], [3.306, 0.171, 10.885], [1.574, 8.473, 6.755], [0.241, 3.421, 5.747], [9.214, 2.897, 6.063], [10.501, 3.698, 16.919], [8.537, 1.519, 5.404], [8.112, 7.9, 6.071], [5.745, 7.101, 8.829], [7.882, 7.853, 7.692], [10.353, 6.924, 7.94], [0.177, 2.904, 10.297], [0.783, 0.451, 10.944], [0.366, 7.268, 9.499], [8.564, -0.179, 12.679], [8.469, 7.752, 11.27], [1.03, 6.061, 10.34], [7.291, 6.694, 8.681], [4.309, 4.074, 6.977], [2.318, 1.327, 13.006], [7.006, 1.021, 15.056], [3.362, 9.729, 8.486], [4.557, 2.524, 7.289], [8.149, 4.062, 5.679], [8.451, 0.153, 7.553], [8.473, 1.536, 8.421], [9.854, 7.975, 10.52], [3.36, 0.617, 9.343], [7.405, 5.312, 7.832], [1.455, 8.436, 9.383], [3.285, 7.091, 8.053], [7.002, 2.208, 8.491], [9.685, 7.836, 5.636], [2.071, 0.214, 11.901], [10.09, 1.506, 10.88], [7.752, 6.734, 10.218], [2.207, 5.424, 12.638], [3.472, 7.456, 15.28], [1.896, 7.181, 15.507], [0.742, 9.168, 13.849], [8.97, 1.054, 9.839], [0.857, 7.649, 14.356], [4.376, 4.826, 8.411], [2.012, 4.58, 14.031], [8.526, 4.884, 14.984], [3.704, 2.389, 18.712], [1.48, 3.267, 9.361], [0.984, 4.418, 8.168], [2.289, 1.85, 8.944], [1.796, 9.292, 12.634], [9.368, 2.627, 7.661], [1.434, 8.002, 16.849], [7.318, 6.586, 5.506], [1.026, 5.926, 5.91], [5.529, 4.662, 6.051], [2.327, 9.447, 20.41], [4.774, 5.958, 22.716], [7.262, 0.712, 24.475], [4.775, 9.458, 22.718], [7.545, 2.432, 20.44], [7.304, 5.959, 22.519], [2.057, 5.954, 22.54], [6.135, 4.072, 20.768], [7.261, 4.21, 24.473], [4.462, 0.705, 24.536], [6.116, 0.802, 20.894], [9.702, 7.706, 24.539], [2.016, 4.205, 24.496], [7.262, 7.715, 24.469], [10.031, 2.452, 22.724], [10.771, 0.714, 17.24], [7.617, 9.385, 20.377], [1.891, 10.044, 16.998], [6.183, 7.765, 20.853], [3.557, 4.876, 17.518], [5.947, 5.917, 19.015], [7.304, 9.465, 22.515], [3.313, 5.956, 24.119], [8.688, 4.197, 20.78], [2.208, 5.958, 20.474], [10.112, 4.172, 19.343], [11.149, 0.703, 23.019], [10.104, 0.662, 19.172], [8.554, 9.457, 24.103], [0.912, 7.707, 20.845], [2.058, 9.457, 22.538], [6.289, 2.333, 18.78], [5.773, 1.989, 14.824], [3.313, 2.454, 24.119], [1.154, 2.684, 18.975], [11.146, 4.203, 23.021], [8.634, 7.549, 20.38], [8.554, 5.956, 24.106], [3.313, 9.456, 24.12], [10.031, 9.454, 22.722], [1.032, 5.673, 18.853], [3.443, 4.366, 20.279], [7.306, 2.455, 22.516], [2.462, 2.502, 20.483], [3.677, -0.337, 15.695], [8.981, 2.49, 18.837], [8.554, 2.453, 24.105], [4.462, 7.706, 24.535], [5.893, 4.208, 23.0], [5.078, 4.075, 18.776], [7.452, 5.899, 20.364], [2.058, 2.45, 22.537], [4.777, 2.457, 22.72], [1.967, 3.611, 17.34], [4.956, 0.754, 19.22], [0.88, 3.477, 14.068], [5.892, 7.71, 22.997], [5.894, 0.708, 22.999], [3.328, 7.634, 20.142], [2.017, 7.707, 24.496], [9.7, 4.203, 24.537], [8.752, 5.508, 18.573], [11.147, 7.706, 23.021], [8.652, 0.701, 20.67], [3.553, 9.824, 18.44], [0.937, 0.745, 20.809], [2.018, 0.707, 24.496], [9.704, 0.702, 24.538], [0.937, 4.202, 20.967], [10.032, 5.955, 22.727], [4.46, 4.207, 24.534], [6.224, 9.662, 18.921], [3.675, 1.813, 14.545], [8.133, 3.748, 16.88], [8.999, 9.519, 18.822], [4.731, 5.49, 15.681], [5.458, 8.704, 13.893], [3.5, 4.019, 14.452], [8.5, 6.904, 12.666], [10.202, 7.626, 18.87], [9.28, 1.268, 12.29], [5.085, 8.977, 15.502], [1.058, 9.528, 18.886], [7.808, 4.082, 12.384], [5.569, 7.607, 16.605], [5.051, 7.857, 18.864], [6.06, 4.305, 16.939], [6.397, -0.266, 15.961], [8.301, 1.787, 15.695], [1.767, 5.543, 15.414], [7.752, 5.373, 13.465], [7.418, 0.254, 13.692], [3.49, 0.677, 20.666], [10.586, 1.863, 15.289], [6.071, 5.681, 13.88]]}, "run_times": ["melt and quench of 2 cells with the learned potential PET-MAD, 64 runs (167 atoms): 3,238 to 5,527 s each on 4 vCPUs (AMD EPYC, Intel Xeon).", "r²SCAN relaxation, 128 runs (167 atoms): 131 to 953 s each on 16 vCPUs (AMD EPYC, Intel Xeon).", "HSE06 single point, 4 runs (167 atoms): 482 to 805 s each on 16 vCPUs (AMD EPYC, Intel Xeon)."]}